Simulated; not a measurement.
{"formula": "Ag2SnTeS2", "space_group": "Imm2", "property": "Pockels effect", "method": {"name": "r²SCAN perturbation theory for χ⁽²⁾, the Raman tensors and the Born charges, and r²SCAN+rVV10 finite displacements for the vibrations at Γ, in a clamped cell at 0 K and at low optical frequency", "program": "The DFT code, with our own scripts for combining those by Veithen, Gonze and Ghosez's formula", "known_error": "The error of these figures isn't known, since our tests against measurement counted no such run."}, "notes": ["Where a cation has a lone pair, as Pb, Bi and Sn can, r²SCAN can greatly overstate the polar distortion, as it did in PbTiO₃ and Sn₂P₂S₆.", "The values leave out spin–orbit coupling.", "The remaining notes are on the crystal's structure and ground state.", "r²SCAN+rVV10 puts Cu's and Ag's filled d levels too high, so such a compound's gap is typically 0.6 to 1.1 eV too narrow, and can close."], "caution": "Some of these results are doubtful; see the notes after them.", "structure": {"cell": {"a": 4.295, "b": 12.346, "c": 6.053}, "sites": [["Ag", "4d", 0, 0.3155, 0], ["Sn", "2a", 0, 0, 0.0825], ["Te", "2b", 0, 0.5, 0.284], ["S", "4d", 0, 0.1661, 0.286]], "relaxed_in": "r²SCAN+rVV10", "starting_structure": "a calculated one, made by putting other elements into a structure from the Materials Project or the Crystallography Open Database and relaxing it with the learned potential PET-OMat"}, "values": {"largest_r_pm_per_V": null, "largest_n3r_pm_per_V": null, "largest_n3r_over_the_permittivity_along_the_field_pm_per_V": null}, "ground_state": {"method": "r²SCAN+rVV10", "program": "dft", "energy_above_hull_meV_per_atom": 67, "magnetic_order": "none"}, "notes_on_the_results": {"notes": ["This run failed a check, so its figures are only in these notes, as calculated, and aren't given as values. In r²SCAN+rVV10 the least direct gap is only 0.34 eV, under our limit of 0.7 eV, below which a response of third order depends strongly on the gap, and may not be converged.", "The electrons' response keeps r²SCAN's own gap, which is about 0.4 eV on its k-mesh, though a mesh can miss the band edges. The cell is clamped, as above its acoustic resonances, so the part that a piezoelectric strain adds is left out.", "r in pm/V, with its electrons' and its ions' parts in brackets, and x, y and z along a, b and c: r₄₂ = −9.83 (−5.47, −4.36), r₂₃ = −8.08 (−6.00, −2.08), r₁₃ = +6.52 (+3.93, +2.59), r₅₁ = +5.91 (+4.32, +1.59), r₃₃ = +4.05 (+2.68, +1.36), and symmetry gives the rest.", "The largest coefficient for any polarisation of the light and direction of the field is 10.2 pm/V, for light polarised at θ = 51° from z and φ = 90° from x, and a field at θ = 71° from z and φ = 90° from x. The clamped permittivity along that field is 11.5.", "Of that coefficient, taken as positive, the electrons give +5.89 pm/V and the ions +4.27. The ions' largest parts come from the vibrations at 39 cm⁻¹ (+1.74 pm/V, with its kinetic energy 64% on Ag and 22% on Sn), 97 cm⁻¹ (+1.53 pm/V, with 52% on Ag and 42% on Te) and 212 cm⁻¹ (+0.76 pm/V, with 94% on S).", "The electrons' refractive index n at low frequency is 3.180 for light polarised along a, 2.896 along b and 3.032 along c. A field E changes the refractive index n by −n³rE/2.", "The product n³r reaches 261 pm/V, for about the same light and field as r.", "The ratio of n³r to the clamped permittivity along the field reaches 22.6 pm/V, for about the same light and field as r."]}, "run_times": {"this_property": ["r²SCAN DFPT Raman tensors and χ⁽²⁾ with their ground state (6 atoms, 72 k-points, 576-point k-mesh for the density and further k-points of its own for the field's response): 5.3 min on 16 vCPUs (AMD EPYC).", "r²SCAN+rVV10 finite-difference Γ-point phonons with their ground state (6 atoms, 243 k-points): 58 s on 16 vCPUs (AMD EPYC).", "r²SCAN DFPT permittivity and Born charges with their ground state (6 atoms, 243 k-points, further k-points of its own for the field's response): 52 s on 16 vCPUs (AMD EPYC).", "Together these used 1.9 vCPU-hours."]}}